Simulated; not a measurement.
{"formula": "CrSe3", "space_group": "P2_1/m", "property": "magnetic ground state among collinear orders", "method": {"name": "r²SCAN+rVV10", "program": "dft", "known_error": "On insulators without a U in our tests, it told rightly whether a magnet has a net moment or is an antiferromagnet in 124 of 135, missed measured ordered moments by 0.4 μB on average, and gave an order to 9 of 22 that really have none. Its competing phases and elements may have used any of our builds. Put on one zero, their energies agreed within 0.13 meV per atom in nine of ten, but about one magnetic run in fifty ended in another state."}, "notes": ["The moments are spins alone, and a site's is that within a sphere whose radius is about 0.4 of its atom's shortest bond.", "A label such as Se1 counts that element's sites, in the structure's order."], "caution": "Some of these results are doubtful; see the notes after them.", "structure": {"cell": {"a": 6.919, "b": 3.477, "c": 7.61, "beta": 96.18}, "sites": [["Cr", "2e", 0.2029, 0.25, 0.1419], ["Se", "2e", 0.5377, 0.25, 0.7392], ["Se", "2e", 0.8369, 0.25, 0.0944], ["Se", "2e", 0.8294, 0.25, 0.6175]], "relaxed_in": "r²SCAN+rVV10", "starting_structure": "a calculated one from the Open Quantum Materials Database"}, "values": {"magnetic_order": "antiferromagnetic", "kind_of_order_is_decided_in_this_method": false, "net_moment_μB_per_formula_unit": 0.0, "site_moments_μB": {"Cr": [2.52, -2.52], "Se1": [0.16, -0.16], "Se2": [0.2, -0.2], "Se3": [0.1, -0.1]}, "list_of_orders": [{"order": "parallel spins", "energy_meV_per_magnetic_atom": 0}, {"order": "the ground state's order (spins opposed in none of the Cr–Cr pairs at 3.47 Å, none at 3.77 Å, none at 5.17 Å and all at 6.62 Å)", "energy_meV_per_magnetic_atom": 0.4}, {"order": "spins opposed in none of the Cr–Cr pairs at 3.47 Å, none at 3.77 Å, all at 5.17 Å and all at 6.62 Å", "energy_meV_per_magnetic_atom": 2.9}, {"order": "spins opposed in none of the Cr–Cr pairs at 3.47 Å, none at 3.77 Å, all at 5.17 Å and none at 6.62 Å", "energy_meV_per_magnetic_atom": 4.3}, {"order": "spins opposed in all of the Cr–Cr pairs at 3.47 Å, half at 3.77 Å, half at 5.17 Å and half at 6.62 Å", "energy_meV_per_magnetic_atom": 53}]}, "ground_state": {"method": "r²SCAN+rVV10", "program": "dft", "energy_above_hull_meV_per_atom": 106}, "notes_on_the_results": {"notes": ["By their coarse meshes of k-points, the list's energies can be several meV off.", "The crystal's relaxation moved far from the starting structure.", "Another structure of this formula, one built by analogy with a form of CrTe₃, in space group P2_1/c, lies 102 meV per atom below the crystal.", "The magnetic order is undecided, since the lowest states are too close to rank with confidence. One of them has a net moment of 2.0 μB per formula unit, and the values are for another. Spins are parallel out to 6.20 Å, and opposed in all of the Cr–Cr pairs at 6.63 Å and in all at 6.69 Å. The spins form (001) layers 2.1 to 5.4 Å apart, two up and two down.", "This is the lowest state found from 17 collinear starts. The list's distances and energies, per Cr, are from rougher runs with fewer k-points, on the structure relaxed from parallel spins. With the two compared states relaxed and with the full k-points, this state lies 0.6 meV per Cr below parallel spins. The list leaves out further states, from +26 up.", "Calculated moments can open a gap as narrow as this crystal's in one that is really a metal, as r²SCAN's do in TaSe₂, though a real gap may also be wider."]}}